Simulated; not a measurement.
{"formula": "MnC6O2N6H8", "space_group": "C2/m", "property": "electronic permittivity and Born charges", "method": {"name": "HSE06 perturbation theory, with the ions held, on the structure from r²SCAN+rVV10, in its magnetic order and averaged over that order's domains", "program": "dft", "known_error": "In our tests of HSE06 on 15 magnetic insulators, beside four in which it gave no value or didn't finish, the electronic permittivity was typically 6% from the measured one, and no crystal's mean error was much over 10%, except in two compounds of Eu, whose values were 20 and 51% too high, but no tested crystal was molecular or hydrogen-bonded or was made of layers or chains."}, "notes": ["The indices and the reflectance, at normal incidence, hold well below the gap and above the vibrations, and the polarisability is by Clausius and Mossotti's relation. A single permittivity is a mean over directions, and the single index and the reflectance follow from the mean electronic permittivity. The principal indices are listed lowest first, and the birefringence is their spread.", "Tensors have x along a and y in the plane of a and b, and a Born tensor is that of the atom at its site's listed position, with a row for each direction of the field. An element's sites are numbered in the structure's order.", "The structure's stability wasn't tested in HSE06.", "The remaining notes are on the crystal's structure and ground state.", "Without a U, the gap in r²SCAN+rVV10 of a compound with moments on an open d shell can be several times too narrow.", "r²SCAN+rVV10 can choose the wrong magnetic order, or give one to a crystal that really has none."], "values": {"electronic_permittivity": 2.53, "refractive_index": 1.59, "principal_refractive_indices": [1.451, 1.529, 1.771], "birefringence": 0.32, "reflectance_below_the_gap": 0.052, "electronic_polarisability_Å3_per_formula_unit": 20.3, "electronic_permittivity_tensor": [[2.1, 0, -0.01], [0, 3.14, 0], [-0.01, 0, 2.34]], "born_charges_e": [{"site": "Mn", "mean": 2.66, "tensor": [[2.4, 0, 0.12], [0, 3.29, 0], [0, 0, 2.29]]}, {"site": "C1", "mean": 0.47, "tensor": [[0.66, 0, -0.5], [0, 0.22, 0], [-0.46, 0, 0.55]]}, {"site": "C2", "mean": 1.24, "tensor": [[0.38, 0.15, 0.02], [0.24, 2.74, 1.15], [0.02, 0.9, 0.59]]}, {"site": "O", "mean": -1.16, "tensor": [[-1.29, 0, 0.29], [0, -0.76, 0], [0.16, 0, -1.44]]}, {"site": "N1", "mean": -1.61, "tensor": [[-0.37, 0, -0.1], [0, -3.26, 0], [-0.12, 0, -1.19]]}, {"site": "N2", "mean": -1.1, "tensor": [[-0.58, -0.04, 0], [-0.03, -1.89, -0.64], [0.02, -0.43, -0.82]]}, {"site": "H1", "mean": 0.08, "tensor": [[0.05, 0, -0.01], [0, 0.2, 0], [-0.06, 0, -0.02]]}, {"site": "H2", "mean": 0.63, "tensor": [[0.24, 0, 0.18], [0, 0.34, 0], [0.24, 0, 1.31]]}, {"site": "H3", "mean": -0.01, "tensor": [[-0.04, -0.12, 0.02], [-0.09, -0.04, -0.06], [0.07, -0.01, 0.05]]}]}, "structure": {"cell": {"a": 12.052, "b": 7.484, "c": 6.427, "beta": 119.76}, "sites": [["Mn", "2a", 0, 0, 0], ["C", "4i", 0.2367, 0, 0.8848], ["C", "8j", 0.0835, 0.3486, 0.3563], ["O", "4i", 0.1918, 0, 0.0532], ["N", "4i", 0.377, 0, 0.5324], ["N", "8j", 0.0536, 0.2063, 0.2729], ["H", "4i", 0.1532, 0, 0.706], ["H", "4i", 0.2632, 0, 0.2182], ["H", "8j", 0.2064, 0.3801, 0.0928]], "relaxed_in": "r²SCAN+rVV10", "starting_structure": "a measured one from the Crystallography Open Database"}, "ground_state": {"method": "r²SCAN+rVV10", "program": "dft", "energy_above_hull_meV_per_atom": 295, "magnetic_order": "antiferromagnetic"}, "run_times": {"this_property": ["HSE06 single point (46 atoms, 6 k-points, spin-polarised): 26 s on 16 vCPUs (AMD EPYC).", "HSE06 DFPT permittivity and Born charges with their ground state (46 atoms, 6 k-points, further k-points of its own for the field's response, spin-polarised): 3.4 min on 32 vCPUs (AMD EPYC).", "Together these used 1.9 vCPU-hours."]}}